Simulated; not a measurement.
{"formula": "CaLaInAl", "space_group": "F-43m", "property": "relaxed structure and formation energy", "method": {"name": "r²SCAN", "program": "dft", "known_error": "On alloys and other crystals with few anions or none in our tests, it missed measured formation enthalpies by 0.05 eV per atom and volumes by 1.5% on average. Its competing phases and elements may have used any of our builds. Put on one zero, their energies agreed within 0.13 meV per atom in nine of ten, but about one magnetic run in fifty ended in another state."}, "notes": ["A learned potential took the relaxation's first steps, and DFT finished it. No distortion of lower symmetry was looked for, except any that an order of spins or orbitals brings, so the crystal may be unstable against one.", "The hull is built from a list of measured and predicted phases of these elements, in the same method. Most of those were relaxed by a learned potential and then loosely by DFT, which in a few left the potential's cell as it was.", "The states at the Fermi level are averaged over about 0.1 eV.", "Our list of phases has no other structure of this formula, so none was compared."], "values": {"formation_energy_eV_per_atom": -0.448, "energy_above_hull_meV_per_atom": 114, "cohesive_energy_eV_per_atom": 3.45, "band_gap_eV": 0.0, "states_at_fermi_level_per_eV_per_atom": 0.6, "unenhanced_sommerfeld_coefficient_mJ_per_K2_per_mol_of_atoms": 1.41, "density_g_per_cm3": 4.7, "volume_Å3_per_atom": 28.32, "magnetic_order": "none", "dimensions_of_bonding": 3, "is_polar": false, "nearest_neighbours_Å": {"Ca–Al": 3.33, "Ca–In": 3.33, "La–In": 3.33}, "neighbours": {"Ca": "4 In at 3.33 Å, 4 Al at 3.33 Å and 6 La at 3.84 Å", "La": "4 In at 3.33 Å, 4 Al at 3.33 Å and 6 Ca at 3.84 Å", "In": "4 Ca at 3.33 Å and 4 La at 3.33 Å", "Al": "4 Ca at 3.33 Å and 4 La at 3.33 Å"}, "shortest_distances_of_other_pairs_Å": {"In–Al": 3.84}, "lowest_mixture_of_other_formulas": [{"formula": "LaAl2", "space_group": "Fd-3m", "share_of_atoms": 0.375, "formation_energy_eV_per_atom": -0.541, "structure_is_from": "the Materials Project"}, {"formula": "CaLaIn", "space_group": "P6_3/mmc", "share_of_atoms": 0.375, "formation_energy_eV_per_atom": -0.569, "structure_is_from": "OQMD"}, {"formula": "CaIn", "space_group": "I4/mmm", "share_of_atoms": 0.25, "formation_energy_eV_per_atom": -0.586, "structure_is_from": "the Materials Project"}], "energy_above_that_mixture_meV_per_atom": 114}, "structure": {"cell": {"a": 7.681}, "sites": [["Ca", "4a", 0, 0, 0], ["La", "4b", 0.5, 0.5, 0.5], ["In", "4c", 0.25, 0.25, 0.25], ["Al", "4d", 0.75, 0.75, 0.75]], "relaxed_in": "r²SCAN", "before_relaxation": {"source": "a calculated one from the Alexandria database", "space_group": "F-43m", "cell": {"a": 7.677}, "sites": [["Ca", "4a", 0, 0, 0], ["La", "4b", 0.5, 0.5, 0.5], ["In", "4c", 0.25, 0.25, 0.25], ["Al", "4d", 0.75, 0.75, 0.75]]}}, "notes_on_the_results": {"notes": ["The formation energy is relative to fcc Ca, double hcp La, tetragonal In and fcc Al.", "No lower state came from starting with parallel or opposed spins."]}, "run_times": {"relaxation_and_ground_state": ["The learned potential PET-MAD, first guess at the structure, which DFT may not use (4 atoms): 10 s on 4 vCPUs (AMD EPYC).", "r²SCAN single point, 8 runs: from 4 s (4 atoms, 8×8×8 k-mesh, light settings) to 14 s (8 atoms, 256 k-points, spin-polarised, light settings) on 4 vCPUs (AMD EPYC), summing to 64 s.", "r²SCAN relaxation, 2 runs (4 atoms): 7 s (7×7×7 k-mesh, 4 steps) and 9 s (12×12×12 k-mesh, 2 steps) on 4 vCPUs (AMD EPYC).", "r²SCAN single point with band energies (4 atoms, 7×7×7 k-mesh, bands at 72 k-points): 8 s on 4 vCPUs (AMD EPYC).", "Together these used 6.5 vCPU-minutes."]}}